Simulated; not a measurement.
{"formula": "HfMnCo2", "space_group": "Fm-3m", "property": "Bader charges", "method": {"name": "r²SCAN, with Bader's analysis of the density", "program": "our DFT code", "known_error": "In our tests on over 100 crystals, our DFT code's and VASP's mean charges of an element differed by 0.01 e in the median, and by about 0.3 e at most, in perchlorates, where our DFT code's match a calculation with all the electrons."}, "notes": ["A Bader charge is not an oxidation state: in a salt it's usually smaller, and in an alloy it also counts how the atoms share the space.", "Our own script averages the atoms' charges, and gives any maximum of the density on a bond between two like atoms of a non-metal or metalloid to those atoms.", "Electrons between the atoms, as in an electride, count as an atom's unless the density has a maximum there.", "The values leave out spin–orbit coupling.", "The remaining notes are on the crystal's structure and ground state.", "r²SCAN can give a metal moments that are too large, or that the real one lacks, and can choose the wrong order."], "structure": {"cell": {"a": 6.04}, "sites": [["Hf", "4a", 0, 0, 0], ["Mn", "4b", 0.5, 0.5, 0.5], ["Co", "8c", 0.25, 0.25, 0.25]], "relaxed_in": "r²SCAN", "starting_structure": "a calculated one from the Alexandria database"}, "values": {"mean_charges_e": {"Hf": 1.48, "Mn": 0.31, "Co": -0.89}, "mean_basin_volumes_Å3": {"Hf": 12.8, "Mn": 12.3, "Co": 14.9}}, "ground_state": {"method": "r²SCAN", "program": "our DFT code", "energy_above_hull_meV_per_atom": 0, "magnetic_order": "ferromagnetic"}, "run_times": {"this_property": ["Our DFT code, r²SCAN single point with Bader charges (4 atoms, 16×16×16 k-mesh, spin-polarised): 38 s on 4 vCPUs (AMD EPYC)."]}}